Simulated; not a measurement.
{"formula": "Na3ThF7", "space_group": "Cm", "property": "relaxed structure and formation energy", "method": {"name": "r²SCAN", "program": "our DFT code", "known_error": "On oxides and halides in our tests, it missed measured formation enthalpies by 0.07 eV per atom and volumes by 1% on average. Its competing phases and elements may have used any of our builds. Put on one zero, their energies agreed within 0.13 meV per atom in nine of ten, but about one magnetic run in fifty ended in another state."}, "notes": ["A learned potential took the relaxation's first steps, and DFT finished it. No distortion of lower symmetry was looked for, except any that an order of spins or orbitals brings, so the crystal may be unstable against one.", "The values with spin–orbit coupling rest on a further run, with no atom moved. All the others leave it out. In our tests on ThN and ThTe, the coupling raised the formation energy by 0.01 eV per atom in our DFT code, but by 0.06 and 0.03 in VASP.", "The hull is built from a list of measured and predicted phases of these elements, in the same method. Most of those were relaxed by a learned potential and then loosely by DFT, which in a few left the potential's cell as it was.", "In our tests the cohesive energies of Th to Cm missed by up to 1 eV per atom.", "A label such as Na1 counts that element's sites, in the structure's order.", "The formation energy is relative to bcc Na, fcc Th and F₂ molecules.", "Thorium has no stable isotope, so this crystal is radioactive.", "The gap of a halide in r²SCAN is typically 25 to 35% too narrow, by our tests.", "With spin–orbit coupling a gap in r²SCAN is usually too narrow, so it needn't be nearer the real one than the gap without."], "structure": {"cell": {"a": 7.803, "b": 8.113, "c": 6.615, "beta": 125.07}, "sites": [["Na", "2a", 0, 0, 0], ["Na", "4b", 0.0295, 0.2731, 0.59], ["Th", "2a", 0.4825, 0, 0.0534], ["F", "2a", 0.1254, 0, 0.7636], ["F", "2a", 0.3569, 0, 0.2942], ["F", "2a", 0.669, 0, 0.8839], ["F", "4b", 0.1836, 0.3083, 0.3421], ["F", "4b", 0.3986, 0.2427, 0.8402]], "relaxed_in": "r²SCAN", "before_relaxation": {"source": "a calculated one from the Alexandria database", "space_group": "Cm", "cell": {"a": 7.917, "b": 8.284, "c": 6.69, "beta": 125}, "sites": [["Na", "2a", 0, 0, 0], ["Na", "4b", 0.0323, 0.2715, 0.5969], ["Th", "2a", 0.4863, 0, 0.0613], ["F", "2a", 0.1328, 0, 0.7708], ["F", "2a", 0.3573, 0, 0.2957], ["F", "2a", 0.6721, 0, 0.8948], ["F", "4b", 0.1888, 0.3145, 0.3518], ["F", "4b", 0.4033, 0.2405, 0.8524]]}}, "values": {"formation_energy_eV_per_atom": -3.616, "energy_above_hull_meV_per_atom": 59, "cohesive_energy_eV_per_atom": 5.01, "band_gap_eV": 6.69, "gap_is_direct": false, "least_direct_gap_eV": 6.76, "density_g_per_cm3": 4.2, "volume_Å3_per_atom": 15.58, "magnetic_order": "none", "formation_energy_with_spin_orbit_eV_per_atom": -3.617, "band_gap_with_spin_orbit_eV": 6.43, "least_direct_gap_with_spin_orbit_eV": 6.57, "dimensions_of_bonding": 3, "is_polar": true, "nearest_neighbours_Å": {"Na–F": 2.23, "Th–F": 2.25}, "neighbours": {"Na1": "7 F (5 at 2.23 to 2.31 and 2 at 3.12 Å)", "Na2": "7 F at 2.31 to 2.55 Å", "Th": "7 F (2 at 2.25, 3 at 2.29 and 2 at 2.30 Å)", "F1, F3 and F5": "3 Na at 2.23 to 2.43 Å and 1 Th at 2.29 to 2.30 Å", "F2": "1 Th at 2.30 Å and 3 Na (1 at 2.31 and 2 at 2.45 Å)", "F4": "1 Th at 2.25 Å and 3 Na (1 at 2.31, 1 at 2.55 and 1 at 3.12 Å)"}, "shortest_distances_of_other_pairs_Å": {"Na–Th": 3.57, "Na–Na": 3.58}, "lowest_mixture_of_other_formulas": [{"formula": "Na2ThF6", "space_group": "P321", "share_of_atoms": 0.818, "formation_energy_eV_per_atom": -3.836, "structure_is_from": "the Materials Project"}, {"formula": "NaF", "space_group": "Fm-3m", "share_of_atoms": 0.182, "formation_energy_eV_per_atom": -2.951, "structure_is_from": "the Materials Project"}], "energy_above_that_mixture_meV_per_atom": 59}, "notes_on_the_results": {"notes": ["Through its 7 F, each Na shares edges with 6 Na and 3 Th, and corners with 2 Na and 1 Th. Through its 7 F, Th shares edges with 9 Na, and corners with 3 Na.", "Another structure of this formula, one built by analogy with a form of Na₃CeF₇, in space group Cm too, with much the same sites, lies 6 meV per atom below the crystal. That structure has a formation energy of −3.622 eV per atom and 15.6 Å³ per atom, and is listed with 11 atoms in its primitive cell. On its own mesh of k-points, that structure's gap is 6.9 eV in r²SCAN.", "No moments survive from a start with parallel spins.", "The band gap is indirect, from a point near k = (1, 0.21, −0.5) to Γ. The least direct gap lies at Γ. Here k is in the reciprocal axes of the conventional cell."]}, "run_times": {"relaxation_and_ground_state": ["The learned potential PET-MAD, first guess at the structure, which DFT may not use (11 atoms): 11 s on 4 vCPUs (Intel Xeon).", "Our DFT code, r²SCAN single point, 3 runs (11 atoms): from 6 s (36 k-points) to 24 s (60 k-points, spin-polarised) on 4 vCPUs (Intel Xeon), summing to 51 s.", "Our DFT code, r²SCAN relaxation (11 atoms, 60 k-points, 6 steps): 17 s on 4 vCPUs (Intel Xeon).", "Our DFT code, r²SCAN single point with band energies (11 atoms, 60 k-points, bands at 116 k-points): 7 s on 16 vCPUs (Intel Xeon).", "Our DFT code, r²SCAN single point with band energies (11 atoms, 60 k-points, bands at 22 k-points): 6 s on 4 vCPUs (AMD EPYC).", "Our DFT code, r²SCAN+SOC single point with band energies, 2 runs (11 atoms, 36 k-points): 6 s (bands at 12 k-points) and 7 s (with a search for the band edges over many further k-points) on 16 vCPUs.", "Together these used 11 vCPU-minutes."]}}